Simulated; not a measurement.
{"formula": "Sr3Ga2Sb4", "space_group": "C2/c", "property": "lattice thermal conductivity", "of": {"temperature_K": 300}, "method": {"name": "the phonons' Boltzmann equation with three-phonon, four-phonon and isotope scattering, and wave-like tunnelling between branches, on forces from r²SCAN+rVV10", "program": "The DFT code, phono3py 4.13 and FourPhonon 1.3, with our own scripts for the force constants", "known_error": "In our test of r²SCAN near 300 K on 44 crystals that are bonded in three dimensions, it lay typically 13% above single crystals' measured values and 50% above polycrystals', and one in ten was off by a factor of 2."}, "notes": ["The crystal is taken as perfectly ordered, and any mixing of its elements on one kind of site, as in a solid solution, would usually lower the conductivity, and greatly if their masses differ widely.", "The conductivity is a mean over directions, for the perfect lattice as it is at 0 K, whether or not that survives to this temperature.", "The force constants were fitted to the forces in 78 randomly displaced supercells, with Born charges found by perturbation theory with r²SCAN.", "The strongest bonds set the cubic forces' share, which says little of a loosely held atom.", "The carriers' medians are weighted by the heat that each mode carries, and that of the free path needn't be the product of the other two. These medians follow whichever modes still carry the heat, so more scattering can raise them.", "Branches are counted from the lowest at each wavevector.", "The phonons' mesh has 450 wavevectors, and a listed mode's share of the heat is that of all its equivalent wavevectors together. The modes nearest Γ also stand for the longer waves that the mesh misses, so their shares, and those of the lowest frequencies, depend on the mesh.", "Tunnelling between branches is in the conductivity, and is left out of the shares of the heat and of the medians.", "An element's sites are numbered in the order in which the structure lists them.", "Wavevectors q are in the reciprocal axes of the conventional cell.", "The values leave out spin–orbit coupling."], "caution": "The crystal's structure or ground state is in some doubt; see the notes after the results.", "values": {"conductivity_W_per_m_K": 1.3, "conductivity_by_axis_W_per_m_K": {"a": 1.3, "b": 1.4, "c": 1.1}, "principal_conductivities_W_per_m_K": [1.0, 1.4, 1.4], "isotopically_pure_conductivity_W_per_m_K": 1.3, "conductivity_in_100_nm_grains_W_per_m_K": 0.98, "conductivity_by_axis_within_one_100_nm_grain_W_per_m_K": {"a": 0.96, "b": 1.1, "c": 0.85}, "frequency_below_which_heat_is_carried_in_100_nm_grains_cm-1": {"50%": 39, "90%": 103}, "percent_of_heat_by_the_lowest_three_branches_in_100_nm_grains": 56, "lattice_thermal_diffusivity_mm2_per_s": 1.0, "isochoric_heat_capacity_MJ_per_m3_K": 1.25, "heat_carriers": {"median_free_path_nm": 23, "median_speed_km_per_s": 1.8, "median_lifetime_ps": 12, "percent_of_heat_capacity_that_carries_half_the_heat": 0.82}, "frequency_below_which_heat_is_carried_cm-1": {"50%": 32, "90%": 93}, "percent_of_heat_by_frequency_cm-1": {"0 to 20": 24, "20 to 40": 40, "40 to 60": 14, "60 to 80": 8, "80 to 100": 6, "100 to 120": 5, "over 120": 4}, "percent_of_heat_by_branch": {"1": 21, "2": 24, "3": 22, "4": 2, "5": 2, "6": 2, "7 to 54": 27}, "modes_that_carry_the_most_heat": [{"branch": 1, "at": "q = (1/5, 0, 0)", "equivalent_wavevectors": 2, "frequency_cm-1": 9, "speed_km_per_s": 2.0, "lifetime_ps": 200, "percent_of_heat": 3.4}, {"branch": 3, "at": "q = (1/5, 1/5, 0)", "equivalent_wavevectors": 4, "frequency_cm-1": 29, "speed_km_per_s": 3.7, "lifetime_ps": 19, "percent_of_heat": 2.4}, {"branch": 1, "at": "q = (0, 0, 1/9)", "equivalent_wavevectors": 2, "frequency_cm-1": 10, "speed_km_per_s": 2.0, "lifetime_ps": 110, "percent_of_heat": 2.4}, {"branch": 3, "at": "q = (0, 1/5, 0)", "equivalent_wavevectors": 2, "frequency_cm-1": 25, "speed_km_per_s": 4.1, "lifetime_ps": 23, "percent_of_heat": 2.3}, {"branch": 3, "at": "q = (1/5, 0, 0)", "equivalent_wavevectors": 2, "frequency_cm-1": 17, "speed_km_per_s": 3.7, "lifetime_ps": 38, "percent_of_heat": 2.3}, {"branch": 3, "at": "q = (0, 1/5, 1/9)", "equivalent_wavevectors": 4, "frequency_cm-1": 29, "speed_km_per_s": 3.6, "lifetime_ps": 18, "percent_of_heat": 2.2}, {"branch": 2, "at": "q = (0, 1/5, 0)", "equivalent_wavevectors": 2, "frequency_cm-1": 12, "speed_km_per_s": 2.0, "lifetime_ps": 83, "percent_of_heat": 2.1}, {"branch": 3, "at": "q = (1/5, 1/5, −1/9)", "equivalent_wavevectors": 4, "frequency_cm-1": 33, "speed_km_per_s": 3.5, "lifetime_ps": 20, "percent_of_heat": 2.1}], "heat_capacity_weighted_anharmonic_linewidth_percent_of_frequency": 1.9, "cubic_forces_at_classical_thermal_displacements_percent_of_harmonic": 21, "four_phonon_percent_of_heat_carrying_phonons_scattering": 10, "tunnelling_percent_of_conductivity": 13}, "structure": {"cell": {"a": 14.378, "b": 11.261, "c": 7.182, "beta": 91.87}, "sites": [["Sr", "4e", 0, 0.103, 0.25], ["Sr", "8f", 0.1221, 0.3758, 0.9815], ["Ga", "8f", 0.204, 0.1182, 0.5832], ["Sb", "8f", 0.1161, 0.3259, 0.4834], ["Sb", "8f", 0.1536, 0.0887, 0.9312]], "relaxed_in": "r²SCAN+rVV10", "starting_structure": "a calculated one from the Alexandria database"}, "ground_state": {"method": "r²SCAN+rVV10", "program": "dft", "energy_above_hull_meV_per_atom": 37, "magnetic_order": "none"}, "notes_on_the_results": {"notes": ["The direction of the lowest principal value lies 25° from the normal to a and b.", "The conductivity would be 11% higher without four-phonon scattering, and 1% lower in the relaxation-time approximation.", "Our own correction for the longest sound waves, which phono3py's mesh samples poorly, gives 12% of the conductivity.", "The grains' walls are taken to scatter every phonon. The conductivity in grains includes 0.17 W/(m K) of tunnelling, which was calculated again with the walls' scattering added to the modes' widths. The values by axis within one grain include tunnelling.", "Tunnelling isn't calculated again for the mean values without four-phonon scattering and with one isotope of each element, but is held at 0.17 W/(m K).", "By the fitted force constants, the lowest optical mode at Γ is 42 cm⁻¹, moving the atoms mostly along c, with 61% of its kinetic energy on Sr (60% on Sr2) and 34% on Sb (31% on Sb1); and the lowest mode of the waves that double the cell, at q = (1/2, 1/2, 0), is 30 cm⁻¹, moving the atoms mostly along c, with 61% of its kinetic energy on Sb (38% on Sb2 and 23% on Sb1), 20% on Sr (13% on Sr1) and 19% on Ga. Under 40 cm⁻¹ the fit can be off by tens of cm⁻¹, and can hide a weak instability. A mode can be low because its atoms are heavy, so these shares needn't show which atom is held most loosely.", "A separate calculation of its harmonic spectrum, by frozen waves, found no imaginary mode at its own wavevectors.", "The remaining notes are on the crystal's structure and ground state.", "In r²SCAN+rVV10, a gap as narrow as this crystal's is often half the real one, or less."]}, "run_times": {"this_property": ["Drawing of randomly displaced supercells: 1 s on 4 vCPUs (AMD EPYC).", "r²SCAN+rVV10 single point, 82 runs: from 17 s (54 atoms, 12 k-points) to 6.7 min (90 atoms, 12 k-points) on 16 vCPUs, summing to 2.3 h.", "r²SCAN DFPT permittivity and Born charges with their ground state (18 atoms, 64 k-points, further k-points of its own for the field's response): 2.3 min on 16 vCPUs (AMD EPYC).", "phono3py and FourPhonon, phonon Boltzmann transport with three-phonon scattering and randomly sampled four-phonon processes, after a fit of force constants to given forces (18 atoms, 450 three-phonon q-points): 7.1 min on 16 vCPUs (AMD EPYC).", "Together these used 40 vCPU-hours."]}}